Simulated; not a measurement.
{"formula": "AgPtGaO4", "space_group": "Imma", "property": "surface energy and band edges", "of": {"face": "(0 0 1)", "terminations": ["half a plane of Ag, with 2 O at 0.74 Å beneath it as cut", "half a plane of Ag, with 2 O at 1.10 Å beneath it as cut"]}, "method": {"name": "r²SCAN on a slab", "program": "dft"}, "notes": ["The cut leaves half of one plane on each side, and a face that ends in a whole plane can have very different values.", "The cut breaks 5.2 Ag–O (2.20 to 2.27 Å), 5.2 Ga–O (2.04 Å) and 5.2 Pt–O (2.04 Å) bonds per nm², for the two new faces together.", "The slab's two sides differ, so its energy and stress are their means, and any pair of numbers is in the order of the terminations.", "The slab is bare and stoichiometric. A learned potential (PET-OMat) chose its cut.", "The values leave out spin–orbit coupling.", "The remaining notes are on the crystal's structure and ground state.", "r²SCAN puts Cu's and Ag's filled d levels too high, so such a compound's gap is typically 0.8 to 1.5 eV too narrow, and can close."], "caution": "Some of these results are doubtful; see the notes after them.", "structure": {"cell": {"a": 6.01, "b": 6.388, "c": 8.816}, "sites": [["Ag", "4e", 0, 0.25, 0.6455], ["Pt", "4a", 0, 0, 0], ["Ga", "4c", 0.25, 0.25, 0.25], ["O", "8h", 0, 0.0474, 0.2292], ["O", "8i", 0.2114, 0.25, 0.0204]], "relaxed_in": "r²SCAN", "starting_structure": "a calculated one from the Alexandria database", "slab": {"atoms": 140, "thickness_A": 22.0, "surface_cell": {"a": 8.77, "b": 8.77, "gamma": 86.5}}}, "values": {"mean_surface_energy_J_per_m2": null, "ionisation_energy_eV": null, "electron_affinity_eV": null}, "ground_state": {"method": "r²SCAN", "program": "dft", "energy_above_hull_meV_per_atom": 46, "magnetic_order": "none"}, "notes_on_the_results": {"notes": ["As cut, the slab has an electric field inside, from a polar cut or from charge that passes between its sides, and it wasn't relaxed. Another termination of this face needn't have one. Such a field tilts a slab's levels, and makes its energy depend on its thickness. So its figures are unreliable, and none is given as a value."], "on_the_method": {"known_error": "None applies, since it gives no value."}}, "run_times": {"this_property": ["The learned potential PET-OMat, first guess at the structure, which DFT may not use (14 atoms): 9 s on 4 vCPUs (Intel Xeon).", "The learned potential PET-OMat, screening and relaxations of candidate slabs, 3 runs (at most 128 atoms): from 2.7 min (1 face) to 14 min (12 faces) on 16 vCPUs, summing to 21 min.", "r²SCAN single point, 23 runs: from 16 s (84 atoms, 4 k-points, cell with vacuum) to 17 min (140 atoms, 54 k-points, cell with vacuum) on 16 vCPUs, summing to 54 min.", "r²SCAN single point, 6 runs: from 14 s (14 atoms, 80 k-points) to 52 s (28 atoms, 48 k-points) on 4 vCPUs (Intel Xeon), summing to 3.0 min.", "r²SCAN relaxation in a fixed cell, 10 runs (cell with vacuum): from 16 s (42 atoms, 9 k-points, 5 steps) to 6.5 min (140 atoms, 24 k-points, 4 steps) on 16 vCPUs, summing to 18 min.", "r²SCAN single point with band energies, 4 runs (cell with vacuum): from 1.8 min (70 atoms, 81 k-points, bands at 13 k-points) to 8.1 min (140 atoms, 16 k-points, bands at 16 k-points) on 16 vCPUs, summing to 19 min.", "r²SCAN single point with band energies, 2 runs (14 atoms, bands at 1 k-point): 12 s (48 k-points) and 18 s (108 k-points) on 4 vCPUs (Intel Xeon).", "HSE06 single point with band energies (14 atoms, 108 k-points, bands at 6 k-points): 28 s on 16 vCPUs (AMD EPYC).", "HSE06 single point, 4 runs (cell with vacuum): from 2.2 min (84 atoms, 2 k-points) to 10 min (84 atoms, 8 k-points) on 16 vCPUs (Intel Xeon), summing to 20 min.", "Together these used 36 vCPU-hours.", "These runs were for 7 cuts of its faces together."]}}